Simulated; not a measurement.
{"formula": "AlSbSe3", "space_group": "Cmc2_1", "property": "orbital make-up of the electronic states", "method": {"name": "r²SCAN+rVV10, with Löwdin's projections of the states", "program": "our DFT code", "known_error": "In our tests on 61 crystals, our DFT code and VASP agreed within 0.05 eV on a centre and 1 point on a share nine times in ten, but another choice of orbitals often changes a share by 10 to 60% of itself, and typically moves a centre by 0.1 eV, or by 0.3 for an early metal's d and 0.7 for a metal's p."}, "notes": ["Our DFT code projects the states on free atoms' orbitals, made orthogonal by Löwdin's method, and our own script averages over energy, so counts and shares are approximate.", "A shell's centre is the mean energy of the middle 80% of its filled states, over all its element's atoms, and its marks are the means around their 10% and 90% points. Its count includes its share of the bonds, so a formally empty shell has one too.", "Energies are from the valence-band top, and states are counted down to −17 eV. A shell may have gaps between its marks, so its centre is a mean and needn't be a level. Weight in a distant band can pull a mark far out, and the centre too.", "The shares of the highest filled and the lowest empty state are means over any states that are degenerate with them. Those within 0.3 eV can differ, since a flatter band nearby can outweigh that state.", "The rest of the states lies in shells that aren't named, such as most elements' outer s, or in no orbital, as between the atoms.", "These states are calculated without spin–orbit coupling, which would split Sb 5p and Se 4p.", "The remaining notes are on the crystal's structure and ground state.", "The gap in r²SCAN+rVV10 is typically 20 to 30% too narrow, by our tests.", "With spin–orbit coupling a gap in r²SCAN+rVV10 is usually too narrow, so it needn't be nearer the real one than the gap without."], "structure": {"cell": {"a": 3.969, "b": 21.925, "c": 6.336}, "sites": [["Al", "4a", 0, 0.1111, 0], ["Sb", "4a", 0, 0.3423, 0.0627], ["Se", "4a", 0, 0.0859, 0.3596], ["Se", "4a", 0, 0.2091, 0.8424], ["Se", "4a", 0, 0.4365, 0.3355]], "relaxed_in": "r²SCAN+rVV10", "starting_structure": "a calculated one from the Alexandria database"}, "values": {"filled_shells": {"Al 3p": {"electrons_per_atom": 1.7, "centre_eV": null, "lower_mark_eV": null, "upper_mark_eV": -2.0}, "Sb 5s": {"electrons_per_atom": 1.9, "centre_eV": -8.12, "lower_mark_eV": -12.0, "upper_mark_eV": -0.9}, "Sb 5p": {"electrons_per_atom": 2.4, "centre_eV": null, "lower_mark_eV": null, "upper_mark_eV": -2.0}, "Se 4p": {"electrons_per_atom": 4.5, "centre_eV": -2.72, "lower_mark_eV": -5.5, "upper_mark_eV": -0.9}}, "shares_within_0.3_eV_of_the_valence_band_top_percent": {"Se 4p": 77, "Sb 5s": 16, "Al 3p": 2, "Sb 5p": 2, "the rest": 3}, "shares_within_0.3_eV_of_the_conduction_band_bottom_percent": {"Sb 5p": 48, "Se 4p": 25, "Al 3p": 10, "Sb 5s": 2, "the rest": 15}, "shares_of_the_highest_filled_state_percent": {"Se 4p": 80, "Sb 5s": 16, "Al 3p": 2, "the rest": 2}, "shares_of_the_lowest_empty_state_percent": {"Sb 5p": 44, "Se 4p": 29, "Al 3p": 12, "Sb 5s": 2, "the rest": 13}}, "ground_state": {"method": "r²SCAN+rVV10", "program": "our DFT code", "energy_above_hull_meV_per_atom": 32, "magnetic_order": "none"}, "notes_on_the_results": {"notes": ["Part of Al 3p lies far down, among the s bands, which pull its lower mark down to −13.6 eV, and can pull its centre too, which comes out at −6.44 eV, so neither is given as a value.", "Part of Sb 5p lies far down, among the s bands, which pull its lower mark down to −10.5 eV, and can pull its centre too, which comes out at −4.05 eV, so neither is given as a value."]}, "run_times": {"this_property": ["Our DFT code, r²SCAN+rVV10 single point with density of states (10 atoms, 196 k-points, 1,764-point k-mesh for the density of states): 1.8 min on 16 vCPUs (AMD EPYC)."]}}